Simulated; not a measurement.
{"formula": "Zn2SiO5", "space_group": "Imm2", "property": "core-level binding energy in X-ray photoemission", "of": {"line": "Zn 2p3/2"}, "method": {"name": "HSE06 without the valence electrons' spin–orbit coupling, with a core electron taken out of one atom in a supercell of 64 atoms, and the valence electrons relaxed (ΔSCF)", "program": "dft", "known_error": "In our tests without moments, this calculation in HSE06 put 15 measured lines of elements past Ti too low by 0.4 to 2.8 eV, so only differences between one element's crystals should be set against measurements."}, "notes": ["The hole leaves the supercell charged. The DFT code adds 0.76 eV for its periodic images, with the electrons' permittivity of 2.7 to 2.9 that it gives in r²SCAN.", "Counted from the valence band's top, an energy tells as much of that top as of the atom's charge, and a spectrum that is counted from the Fermi level would lie higher.", "The energies are the calculation's own, with no measured line to set their scale. In the supercell, the DFT code's search for a lower state of the electrons was off. Satellites, vibrations and surfaces are left out.", "The remaining notes are on the crystal's structure and ground state.", "The gap in r²SCAN is typically 20 to 30% too narrow, by our tests."], "structure": {"cell": {"a": 7.685, "b": 11.145, "c": 5.067}, "sites": [["Zn", "8e", 0.2239, 0.1546, 0], ["Si", "4d", 0, 0.1375, 0.4896], ["O", "2a", 0, 0, 0.379], ["O", "2b", 0, 0.5, 0.3185], ["O", "4c", 0.3478, 0, 0.9862], ["O", "4d", 0, 0.1441, 0.8091], ["O", "8e", 0.1731, 0.1994, 0.3671]], "relaxed_in": "r²SCAN", "starting_structure": "a calculated one from the Alexandria database"}, "values": {"binding_energy_from_the_valence_band_top_eV": 1017.26, "counted_from": "the valence band's top"}, "ground_state": {"method": "r²SCAN", "program": "dft", "energy_above_hull_meV_per_atom": 116, "magnetic_order": "none"}, "notes_on_the_results": {"notes": ["The same calculation in plain r²SCAN gives 1023.46 eV. Part of that difference is the core's own, and alike in all of the element's crystals."]}, "run_times": {"this_property": ["HSE06 single point (16 atoms, 32 k-points): 16 s on 16 vCPUs (AMD EPYC).", "r²SCAN DFPT permittivity and Born charges with their ground state (16 atoms, 96 k-points, further k-points of its own for the field's response): 31 s on 16 vCPUs (Intel Xeon).", "pydefect, image-charge correction: 2 s on 4 vCPUs (AMD EPYC).", "HSE06 ΔSCF core-level binding energy from a ground state and a spin-polarised core-hole run (64 atoms, 8 k-points): 28 min on 32 vCPUs (Intel Xeon).", "r²SCAN single point (16 atoms, 32 k-points): 23 s on 4 vCPUs (Intel Xeon).", "r²SCAN ΔSCF core-level binding energy from a ground state and a spin-polarised core-hole run (64 atoms, 8 k-points): 1.9 min on 16 vCPUs (Intel Xeon).", "Together these used 16 vCPU-hours."]}}